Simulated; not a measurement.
{"series": "Scattering at the faces of Ir (fcc), with one adsorbed N in the cell", "what_changes": "the face", "about": "These values are gathered from the members' own records, and the series may have further members that aren't given here. A pair of members is compared in the methods that have both. The methods disagree on it if two put it in opposite orders, each by more than any stated margin, and it's otherwise too close to tell if one is within that margin. Signs are counted likewise. A percentage is null where the mean size is within the margin. Agreement between methods doesn't show that they're right.", "quantities": [{"quantity": "the defect's cross-section, in Å²", "methods_and_checks": ["Plane-wave PAW DFT in the DFT code gave the probabilities with which the face reflects each Bloch state at the Fermi level of a half-infinite crystal into each other one. Boltzmann's equation then gave what that costs a current along the face, with the crystal's own band velocities and one mean free path for all states. Nothing is fitted. Structures were relaxed in r²SCAN (with rVV10 under a sheet), in cells about 1 nm wide, but for steps and ordered layers. A learned potential first relaxed any defects and roughness, and annealed or melted any cover that was laid at random, which may have ordered. All methods share those structures. Faces and their endings were chosen by their geometry, and not by their energies. drift_lost is 0 for a face that keeps every electron's velocity along it, and 1 for a diffuse one, and it passes 1 where electrons are turned back. One minus it is the specularity that gives a thick film the same resistivity under Fuchs' boundary condition on this crystal's own Fermi surface. That isn't the one that the free-electron formula would fit, nor the share that keeps its wavevector. The added resistivity times the thickness is for one such face on a film that is much thicker than the mean free path, and doesn't depend on that path. Both are means over the current's directions in the face, unless one is named. A point defect's cross-section is the rise in drift_lost over the flat bare face's, times the area for each defect. The atoms are frozen. Left out are roughness on scales beyond the cell, any conduction by surface states or by a covering layer itself, collisions while an electron lingers at the face, and a thin film's own quantised bands. This method missed its lab check. The main method differed from 14 measured rises in resistivity of thin single-crystal films, of 6 elemental metals, by a factor of 1.8 on average (all too low), with a guessed roughness or cover and the other face diffuse. In the one magnet it was over fourfold too low. It differed from 12 measured effects of covering or roughening a face by a factor of 2.0 on average, and on differences between one metal's covers did hardly better than predicting none. Nearly all of those measurements are from one laboratory. No compound has a firm check. Earlier calculations of scattering at faces missed too. For adsorbates in eight small cells, a cutoff of 570 eV, a thicker slab and a denser self-consistent mesh each moved drift_lost by at most 1.5%, four times the summed k-points by at most 3% (but one bare face's by 7%), and a deeper and finer relaxation by at most 6%. Cells 1.5 times as wide moved it by at most 3% for four rough faces and by +13% for an oxidised one, and raised four lone adsorbates' cross-sections by 0 to 23%. A smearing of 0.2 eV can itself change a face's reflections. Quantum wave packets, in tight-binding models fitted to DFT, were run on wide unrelaxed films 4 to 10 nm thick, with a lifetime of 15 fs. Their rise over the bulk's resistivity was the following multiple of this model's for the same finite film: 1.07 to 1.4 for rough Cu(111) and Cu(100), 1.4 to 1.6 for rough Rh(111), 1.6 to 2.4 for rough Mo(100), 0.8 to 0.9 for flat Cu(111), 1.2 to 1.3 for flat Rh(111), and 1.6 to 1.9 for flat Mo(100). On flat Cu(100) they gave a rise of 2 to 4%, where this model gives under 0.5%."], "members": [{"member": "Ir(111)", "note": "It has one in each 102 Å².", "r²SCAN": 20.1, "PBEsol": 18.4, "LAK": 22.1, "PBEsol+SOC": 19.9}, {"member": "Ir(100)", "note": "It has one in each 118 Å².", "r²SCAN": 20.7, "PBEsol": 21.0, "LAK": 20.2, "PBEsol+SOC": 24.0}, {"member": "Ir(110)", "note": "It has one in each 125 Å².", "r²SCAN": 12.0, "PBEsol": 11.3, "LAK": 13.5, "PBEsol+SOC": 15.2}], "agreement": {"margin": 1.5, "all methods": {"on_each_member's_sign": {"agree": 3, "disagree": 0}, "on_each_pair's_order": {"agree": 2, "disagree": 1}}, "PBEsol against r²SCAN": {"on_each_member's_sign": {"agree": 3, "disagree": 0}, "on_each_pair's_order": {"agree": 2, "disagree": 0, "too_close_to_tell": 1}, "mean_difference": -0.7, "mean_absolute_difference_as_percent_of_the_mean_size": 5.1, "mean_absolute_difference_in_changes_between_members_as_percent_of_their_mean_size": 23.0}, "LAK against r²SCAN": {"on_each_member's_sign": {"agree": 3, "disagree": 0}, "on_each_pair's_order": {"agree": 2, "disagree": 0, "too_close_to_tell": 1}, "mean_difference": 1.0, "mean_absolute_difference_as_percent_of_the_mean_size": 7.6, "mean_absolute_difference_in_changes_between_members_as_percent_of_their_mean_size": 28.7}, "PBEsol+SOC against r²SCAN": {"on_each_member's_sign": {"agree": 3, "disagree": 0}, "on_each_pair's_order": {"agree": 2, "disagree": 0, "too_close_to_tell": 1}, "mean_difference": 2.1, "mean_absolute_difference_as_percent_of_the_mean_size": 12.7, "mean_absolute_difference_in_changes_between_members_as_percent_of_their_mean_size": 40.2}}}, {"quantity": "the rise in resistivity times thickness for one defect on each nm², in µΩ cm nm", "methods_and_checks": ["Plane-wave PAW DFT in the DFT code gave the probabilities with which the face reflects each Bloch state at the Fermi level of a half-infinite crystal into each other one. Boltzmann's equation then gave what that costs a current along the face, with the crystal's own band velocities and one mean free path for all states. Nothing is fitted. Structures were relaxed in r²SCAN (with rVV10 under a sheet), in cells about 1 nm wide, but for steps and ordered layers. A learned potential first relaxed any defects and roughness, and annealed or melted any cover that was laid at random, which may have ordered. All methods share those structures. Faces and their endings were chosen by their geometry, and not by their energies. drift_lost is 0 for a face that keeps every electron's velocity along it, and 1 for a diffuse one, and it passes 1 where electrons are turned back. One minus it is the specularity that gives a thick film the same resistivity under Fuchs' boundary condition on this crystal's own Fermi surface. That isn't the one that the free-electron formula would fit, nor the share that keeps its wavevector. The added resistivity times the thickness is for one such face on a film that is much thicker than the mean free path, and doesn't depend on that path. Both are means over the current's directions in the face, unless one is named. A point defect's cross-section is the rise in drift_lost over the flat bare face's, times the area for each defect. The atoms are frozen. Left out are roughness on scales beyond the cell, any conduction by surface states or by a covering layer itself, collisions while an electron lingers at the face, and a thin film's own quantised bands. This method missed its lab check. The main method differed from 14 measured rises in resistivity of thin single-crystal films, of 6 elemental metals, by a factor of 1.8 on average (all too low), with a guessed roughness or cover and the other face diffuse. In the one magnet it was over fourfold too low. It differed from 12 measured effects of covering or roughening a face by a factor of 2.0 on average, and on differences between one metal's covers did hardly better than predicting none. Nearly all of those measurements are from one laboratory. No compound has a firm check. Earlier calculations of scattering at faces missed too. For adsorbates in eight small cells, a cutoff of 570 eV, a thicker slab and a denser self-consistent mesh each moved drift_lost by at most 1.5%, four times the summed k-points by at most 3% (but one bare face's by 7%), and a deeper and finer relaxation by at most 6%. Cells 1.5 times as wide moved it by at most 3% for four rough faces and by +13% for an oxidised one, and raised four lone adsorbates' cross-sections by 0 to 23%. A smearing of 0.2 eV can itself change a face's reflections. Quantum wave packets, in tight-binding models fitted to DFT, were run on wide unrelaxed films 4 to 10 nm thick, with a lifetime of 15 fs. Their rise over the bulk's resistivity was the following multiple of this model's for the same finite film: 1.07 to 1.4 for rough Cu(111) and Cu(100), 1.4 to 1.6 for rough Rh(111), 1.6 to 2.4 for rough Mo(100), 0.8 to 0.9 for flat Cu(111), 1.2 to 1.3 for flat Rh(111), and 1.6 to 1.9 for flat Mo(100). On flat Cu(100) they gave a rise of 2 to 4%, where this model gives under 0.5%."], "members": [{"member": "Ir(111)", "note": "It has one in each 102 Å².", "r²SCAN": 1.18, "PBEsol": 1.08, "LAK": 1.31, "PBEsol+SOC": 1.24}, {"member": "Ir(100)", "note": "It has one in each 118 Å².", "r²SCAN": 1.54, "PBEsol": 1.54, "LAK": 1.52, "PBEsol+SOC": 1.84}, {"member": "Ir(110)", "note": "It has one in each 125 Å².", "r²SCAN": 0.84, "PBEsol": 0.79, "LAK": 0.95, "PBEsol+SOC": 1.11}], "agreement": {"margin": 0.2, "all methods": {"on_each_member's_sign": {"agree": 3, "disagree": 0}, "on_each_pair's_order": {"agree": 2, "disagree": 0, "too_close_to_tell": 1}}, "PBEsol against r²SCAN": {"on_each_member's_sign": {"agree": 3, "disagree": 0}, "on_each_pair's_order": {"agree": 3, "disagree": 0}, "mean_difference": -0.05, "mean_absolute_difference_as_percent_of_the_mean_size": 4.2, "mean_absolute_difference_in_changes_between_members_as_percent_of_their_mean_size": 14.3}, "LAK against r²SCAN": {"on_each_member's_sign": {"agree": 3, "disagree": 0}, "on_each_pair's_order": {"agree": 3, "disagree": 0}, "mean_difference": 0.0733, "mean_absolute_difference_as_percent_of_the_mean_size": 7.3, "mean_absolute_difference_in_changes_between_members_as_percent_of_their_mean_size": 21.4}, "PBEsol+SOC against r²SCAN": {"on_each_member's_sign": {"agree": 3, "disagree": 0}, "on_each_pair's_order": {"agree": 2, "disagree": 0, "too_close_to_tell": 1}, "mean_difference": 0.21, "mean_absolute_difference_as_percent_of_the_mean_size": 17.7, "mean_absolute_difference_in_changes_between_members_as_percent_of_their_mean_size": 34.3}}}]}